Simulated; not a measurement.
{"title": "Cl* + H* → HCl(g), at two top atoms that face each other across a trough (In–Cl and P–H) on InP(110)", "sort": "recombinative desorption", "process": "epitaxy on InP from the vapour, or its doping, pretreatment or contamination", "equation": "Cl* + H* → HCl(g)", "surface": "InP(110): unreconstructed, and the face of cleavage rather than the usual one of growth. It is clean but for the reacting site. The site is two top atoms that face each other across a trough (In and P), of which the first bears Cl and the second H. In the equation, * marks a group on the surface.", "series": [{"series": "recombinative desorption, as the reaction changes (crystal: InP; face: (110); cover of the other sites: none; site: two top atoms that face each other across a trough)", "what_changes": "the reaction", "here": "Cl* + H* → HCl(g), at two top atoms that face each other across a trough (In–Cl and P–H)"}, {"series": "recombinative desorption, as the site changes (reaction: Cl* + H* → HCl(g); crystal: InP; face: (110); cover of the other sites: none)", "what_changes": "the site", "here": "at two top atoms that face each other across a trough (In–Cl and P–H)"}, {"series": "recombinative desorption, as the crystal changes (reaction: Cl* + H* → HCl(g); face: (110); cover of the other sites: none; site: two top atoms that face each other across a trough)", "what_changes": "the crystal", "here": "InP, at two top atoms that face each other across a trough (In–Cl and P–H)"}], "method": {"slab": "The slab has 5 atomic layers, and was built at the bulk's r²SCAN+rVV10 lattice constants. Its lowest layer is held, as is the underside's ending of H. The top's reconstruction and cover were chosen, and weren't tested against others. For this record DFT relaxed all but the 24 held atoms of the slab's 74 (In₃₀P₃₀H₁₃Cl), in a periodic cell of 12.49 by 11.77 Å at 90° (1.47 nm²) that is 25 Å high.", "dft": "Plane-wave PAW DFT in our DFT code, with a cutoff of 510 eV (around which the plane waves fade out), a 2×2 mesh of k-points shifted from Γ by 0.5 and 0.5 of a step, Gaussian smearing of 0.02 eV and a dipole correction. Each gas is one molecule in a box, at the same cutoff. Structures were converged on r²SCAN+rVV10's own forces, to 0.03 eV/Å unless a doubt says otherwise, by our optimiser, in which a learned potential only chooses the next point. Each energy is then a single point with a search for lower electronic states, magnetic ones included. The values in HSE06-D3(BJ), rev-vdW-DF2, RPBE and ωB97M-V are such single points on r²SCAN+rVV10's structures, and not those methods' own minima or saddles. RPBE has no dispersion term, so can put a state that dispersion binds, as it does a large adsorbed molecule, far too high.", "search": "Paths were searched with the potential PET-MAD (PET-MAD-S 1.6, learned from r²SCAN without spin), with D3(BJ) added. From 1 choice of reacting atoms it relaxed 95 poses with the bonds half made, tried to climb from 2 of them to saddles, and drove the bonds from 10 other starts, and found 10 paths, repeats included. 2 of the lowest paths were then tried in DFT. The record gives one that runs downhill from the gas if there is one, and otherwise the lowest, preferring those without side reactions. Each saddle has a negative curvature in DFT, and was followed down on both sides. A lower path, or another reaction altogether, may exist.", "zero_point_terms": "They are harmonic, from the vibrations of 10 atoms at and around the reacting bonds, with all the others held. Each is for r²SCAN+rVV10's own states, and needn't suit a method whose value is between others.", "warnings": "The optimiser's points go through the program's interface for dynamics, which can warn of a trajectory's energy whenever the search jumps to an unrelated structure. A real change of electronic state at a given structure shows against its single point, and is then listed as a doubt."}, "known_errors": ["This sort of step missed our check against measurements. Against 6 measured barriers to the desorption of H₂ from Si, Ge and diamond, and of HCl and HBr from Ge, with zero-point terms added and the lowest of our mechanisms for each, r²SCAN+rVV10 was off by 0.33 eV on average (15% of their mean size), and too high in 4. On the same structures the error was 0.34 eV (15%) in HSE06-D3(BJ), 0.43 eV (19%) in rev-vdW-DF2, 0.49 eV (21%) in RPBE. Of 8 differences over 0.3 eV between those cases, r²SCAN+rVV10 had the right sign in 8, and was off by 0.63 eV (39%) on average. Most of the references rest on desorption peaks with an assumed prefactor, and are uncertain by about 15%. The largest misses, on diamond, are each for one mechanism. ", "In 94 random steps of this kind, a second search with two to four times the tries found a path more than 0.1 eV lower, or one with no barrier, in 6, where barriers averaged 1.0 eV. Six slower ones hadn't ended, and neither search can find a mechanism that wasn't among its routes.", "On our structures, mostly of non-metals, VASP's single points repeated 133 of r²SCAN+rVV10's barriers to 0.008 eV on average (1% of their mean size), and 159 reaction energies to 0.012 eV (1%). A finer k-mesh moved such values by under 0.01 eV on average (under 1%), and by 0.17 eV at most.", "Energies are electronic ones, extrapolated to no smearing, with no zero-point, thermal or entropy terms and no spin–orbit coupling. They hold for this slab and coverage, and the slab's size wasn't varied for this case."], "doubts": ["Some of these results are doubtful; see the notes after them."], "reacting_bonds": {"site_and_mechanism": "the two groups join and leave", "bonds_to_form": ["Cl74–H73"], "bonds_to_break": ["P10–H73"], "bonds_free_to_break_or_stay": ["In8–Cl74"]}, "outcome": "One saddle was found on the path. The path's largest rise is from the surface before the step to the products apart.", "values": [{"quantity": "barrier", "definition": "The energy of the saddle less that of the surface before the step.", "eV": {"r²SCAN+rVV10": 1.02, "HSE06-D3(BJ)": 1.02, "rev-vdW-DF2": 0.95, "RPBE": 0.88, "ωB97M-V": 1.02}, "agreement": "The slab's 4 methods with dispersion span 0.07 eV, or 7% of r²SCAN+rVV10's value.", "zero_point_term_to_add_eV": {"r²SCAN+rVV10": -0.03}}, {"quantity": "reverse barrier", "definition": "The energy of the saddle less that of the path's end.", "eV": {"r²SCAN+rVV10": 0.0, "HSE06-D3(BJ)": 0.01, "rev-vdW-DF2": 0.0, "RPBE": 0.01, "ωB97M-V": 0.01}, "agreement": "The slab's 4 methods with dispersion span 0.01 eV.", "zero_point_term_to_add_eV": {"r²SCAN+rVV10": -0.01}}, {"quantity": "largest rise", "definition": "Each method's own largest rise from one state to a later one, between the reactants and the products, among the states that it calculated. In r²SCAN+rVV10 it's from the surface before the step to the products apart.", "eV": {"r²SCAN+rVV10": 1.38, "HSE06-D3(BJ)": 1.4, "rev-vdW-DF2": 1.23, "RPBE": 0.88, "ωB97M-V": 1.39}, "agreement": "The slab's 4 methods with dispersion span 0.17 eV, or 12% of r²SCAN+rVV10's value.", "zero_point_term_to_add_eV": {"r²SCAN+rVV10": -0.06}}, {"quantity": "reaction energy", "definition": "The energy of the products apart less that of the surface before the step. It's negative where the step releases energy. The surface after is the lowest of 2 relaxed forms.", "eV": {"r²SCAN+rVV10": 1.38, "HSE06-D3(BJ)": 1.4, "rev-vdW-DF2": 1.23, "RPBE": 0.84, "ωB97M-V": 1.39}, "agreement": "The slab's 4 methods with dispersion agree on the sign, and span 0.17 eV, or 12% of r²SCAN+rVV10's value. RPBE, without dispersion, has the same sign as r²SCAN+rVV10.", "zero_point_term_to_add_eV": {"r²SCAN+rVV10": -0.06}}, {"quantity": "reaction energy before anything leaves", "definition": "The energy of the path's end less that of the surface before the step.", "eV": {"r²SCAN+rVV10": 1.02, "HSE06-D3(BJ)": 1.01, "rev-vdW-DF2": 0.95, "RPBE": 0.87, "ωB97M-V": 1.01}, "agreement": "The slab's 4 methods with dispersion agree on the sign, and span 0.07 eV, or 7% of r²SCAN+rVV10's value. RPBE, without dispersion, has the same sign as r²SCAN+rVV10.", "zero_point_term_to_add_eV": {"r²SCAN+rVV10": -0.03}}, {"quantity": "desorption energy of what leaves", "definition": "The energy of the products apart less that of the path's end. It includes the surface's relaxation afterwards, and no barrier to it was searched for.", "eV": {"r²SCAN+rVV10": 0.37, "HSE06-D3(BJ)": 0.38, "rev-vdW-DF2": 0.29, "RPBE": -0.03, "ωB97M-V": 0.38}, "agreement": "The slab's 4 methods with dispersion agree on the sign, and span 0.09 eV, or 24% of r²SCAN+rVV10's value.", "zero_point_term_to_add_eV": {"r²SCAN+rVV10": -0.04}}], "rate_constants": {"about": "log₁₀ of rates in s⁻¹ over one saddle at one site, by harmonic transition-state theory. Each takes its method's energies, and r²SCAN+rVV10's quantum vibrations of the atoms that the zero-point terms cover, with those under 50 cm⁻¹ raised to that. The spread is that of the methods with dispersion. It isn't the whole error, since tunnelling, other paths, anharmonic motion and the other atoms' entropy are left out. None is given where a barrier is too low for the theory, or from a molecule that the method binds by under 3kT. They haven't been checked against measurements, and aren't rates of growth or etching.", "tables": [{"of": "From the surface before the step over the saddle. The products lie above this saddle, so the whole step can be far slower.", "rates": [{"celsius": 400, "log10_per_second": {"r²SCAN+rVV10": 6.2, "HSE06-D3(BJ)": 6.2, "rev-vdW-DF2": 6.7, "RPBE": 7.2, "ωB97M-V": 6.2}, "spread_in_decades": 0.5}, {"celsius": 550, "log10_per_second": {"r²SCAN+rVV10": 7.6, "HSE06-D3(BJ)": 7.6, "rev-vdW-DF2": 8.0, "RPBE": 8.4, "ωB97M-V": 7.6}, "spread_in_decades": 0.4}, {"celsius": 700, "log10_per_second": {"r²SCAN+rVV10": 8.6, "HSE06-D3(BJ)": 8.6, "rev-vdW-DF2": 8.9, "RPBE": 9.3, "ωB97M-V": 8.6}, "spread_in_decades": 0.3}]}]}, "states": {"about": "All of these are r²SCAN+rVV10's, unless a key names another method. An atom's number is its place in the cell, and a bonded neighbour is any atom within about 1.3 times the sum of the covalent radii, which at a saddle can be a mere contact. Energies count from the surface before the step, with any arriving gas far away. An imaginary wavenumber is from DFT's curvature along a direction that the optimiser's model gave, so its size is a lower limit. Stiff vibrations are the harmonic ones above 1300 cm⁻¹, of the atoms around the reacting bonds alone. A slab's gap and edges are those of the whole thin slab at its k-points, surface states and underside included, so they aren't the material's own. Those points omit Γ, so they can overstate even the slab's gap, and serve only to compare states. Where a molecule has no bound empty level, its LUMO is a state of its box. The dipole is the whole cell's, and is positive where its positive end is on top.", "in_order": [{"state": "the surface before the step", "is": "a minimum", "energy_eV": 0.0, "lengths_Å": {"Cl74–H73": 2.86, "P10–H73": 1.42, "In8–Cl74": 2.42}, "stiff_vibrations_per_cm": [2403], "bonded_neighbours_Å": {"In8": "Cl74 2.42, P4 2.56, P5 2.56, P20 2.58", "P10": "H73 1.42, In1 2.56, In2 2.56, In22 2.61", "H73": "P10 1.42", "Cl74": "In8 2.42"}, "bader_charges_e": {"In8": 1.1, "P10": -0.17, "H73": -0.44, "Cl74": -0.67}, "gap_eV": {"r²SCAN+rVV10": 1.94, "HSE06-D3(BJ)": 2.37}, "band_edges_from_the_vacuum_eV": {"r²SCAN+rVV10": {"highest_filled": -5.87, "lowest_empty": -3.94}, "HSE06-D3(BJ)": {"highest_filled": -6.1, "lowest_empty": -3.73}}, "dipole_e_Å": -0.26}, {"state": "the path's start", "is": "a minimum", "energy_eV": 0.0, "lengths_Å": {"Cl74–H73": 2.8, "P10–H73": 1.42, "In8–Cl74": 2.42}}, {"state": "the saddle", "is": "a saddle", "energy_eV": 1.02, "lengths_Å": {"Cl74–H73": 1.29, "P10–H73": 3.85, "In8–Cl74": 2.94}, "angles_deg": {"P10–H73–Cl74": 84, "In8–Cl74–H73": 89}, "imaginary_wavenumber_per_cm": 120, "stiff_vibrations_per_cm": [2904], "bonded_neighbours_Å": {"In8": "P5 2.51, P20 2.52, P4 2.52, Cl74 2.94", "P10": "In1 2.51, In2 2.51, In22 2.57", "H73": "Cl74 1.29", "Cl74": "H73 1.29, In8 2.94"}, "bader_charges_e": {"In8": 0.93, "P10": -0.84, "H73": 0.32, "Cl74": -0.29}, "gap_eV": {"r²SCAN+rVV10": 1.98, "HSE06-D3(BJ)": 2.39}, "dipole_e_Å": 0.16}, {"state": "the path's end", "is": "a minimum", "energy_eV": 1.02, "lengths_Å": {"Cl74–H73": 1.29, "P10–H73": 4.69, "In8–Cl74": 2.94}, "stiff_vibrations_per_cm": [2891], "bonded_neighbours_Å": {"In8": "P5 2.52, P20 2.52, P4 2.52, Cl74 2.94", "P10": "In1 2.51, In2 2.51, In22 2.57", "H73": "Cl74 1.29", "Cl74": "H73 1.29, In8 2.94"}, "bader_charges_e": {"In8": 0.93, "P10": -0.83, "H73": 0.32, "Cl74": -0.29}, "gap_eV": {"r²SCAN+rVV10": 1.99, "HSE06-D3(BJ)": 2.4}, "dipole_e_Å": 0.22}, {"state": "the surface after the step", "is": "a minimum", "bonded_neighbours_Å": {"In8": "P5 2.51, P4 2.51, P20 2.52", "P10": "In1 2.51, In2 2.51, In22 2.57"}, "bader_charges_e": {"In8": 0.87, "P10": -0.82}, "gap_eV": {"r²SCAN+rVV10": 1.96, "HSE06-D3(BJ)": 2.37}, "band_edges_from_the_vacuum_eV": {"r²SCAN+rVV10": {"highest_filled": -5.62, "lowest_empty": -3.65}, "HSE06-D3(BJ)": {"highest_filled": -5.82, "lowest_empty": -3.45}}, "dipole_e_Å": -0.02}, {"state": "the leaving gas", "is": "a molecule of HCl", "lengths_Å": {"Cl74–H73": 1.28}, "stiff_vibrations_per_cm": [2970], "bonded_neighbours_Å": {"H73": "Cl74 1.28", "Cl74": "H73 1.28"}, "bader_charges_e": {"H73": 0.29, "Cl74": -0.29}, "homo_lumo_gap_eV": {"r²SCAN+rVV10": 7.77, "HSE06-D3(BJ)": 8.29}}]}, "structures": {"about": "Positions in Å of the reacting groups and the atoms that hold them, with the vacuum along +z. The slab is periodic in its plane, so two bonded atoms may be printed a cell apart. The minima and saddles are r²SCAN+rVV10's.", "the path's start": "In1 -0.22 11.40 15.29; In2 4.40 11.38 15.32; P4 2.09 4.10 16.00; P5 6.20 4.16 16.01; In8 4.11 5.62 15.71; P10 2.08 10.33 15.60; P20 4.18 7.20 13.67; In22 2.12 8.66 13.60; H73 2.11 9.43 16.68; Cl74 3.86 7.35 17.39", "the saddle": "In1 -0.01 11.28 15.32; In2 4.16 11.27 15.33; P4 2.09 4.17 15.98; P5 6.25 4.14 15.97; In8 4.19 5.44 15.39; P10 2.07 10.03 15.97; P20 4.16 7.27 13.65; In22 2.09 8.75 13.75; H73 2.92 6.84 17.95; Cl74 4.13 7.20 17.74", "the path's end": "In1 -0.01 11.28 15.31; In2 4.15 11.27 15.32; P4 2.09 4.16 15.97; P5 6.25 4.14 15.96; In8 4.18 5.45 15.37; P10 2.07 10.04 15.97; P20 4.16 7.28 13.65; In22 2.08 8.75 13.75; H73 3.46 6.25 18.36; Cl74 4.17 7.15 17.77"}, "notes_on_the_results": {"doubts": ["At the saddle none of the step's own bonds is clearly forming or breaking: each is either well beyond a bond's length or little changed by the unstable mode, in which H73 moves most. So it's either a very loose saddle or that of another motion on the way, such as a group's turning. Values that rest on it are this path's, and a better path may lie lower."]}, "run_times": ["relaxations with the learned potential PET-MAD and D3(BJ) (74 atoms): 22 s on 8 vCPUs (AMD EPYC).", "search for the step's paths with the learned potential PET-MAD and D3(BJ) (74 atoms): 766 s on 16 vCPUs (Intel Xeon).", "r²SCAN+rVV10 relaxation in our DFT code, with the learned potential PET-MAD choosing the steps, 3 runs (72 to 74 atoms): 46 to 133 s each on 16 vCPUs (AMD EPYC, Intel Xeon).", "r²SCAN+rVV10 single point in our DFT code, with a search for lower electronic states, 7 runs (72 to 74 atoms): 83 to 202 s each on 16 vCPUs (AMD EPYC, AMD EPYC 9755, Intel Xeon, Intel Xeon 6975P-C).", "r²SCAN+rVV10 search for saddles and their ends in our DFT code, with the learned potential PET-MAD choosing the steps (74 atoms): 393 s on 16 vCPUs (AMD EPYC).", "r²SCAN+rVV10 relaxation of a molecule in our DFT code, with the learned potential PET-MAD choosing the steps (2 atoms): 19 s on 8 vCPUs (AMD EPYC).", "r²SCAN+rVV10 single point of a molecule in our DFT code, with a search for lower electronic states (2 atoms): 10 s on 8 vCPUs (AMD EPYC).", "rev-vdW-DF2 single point of a molecule in our DFT code, with a search for lower electronic states (2 atoms): 8 s on 8 vCPUs (AMD EPYC).", "RPBE single point of a molecule in our DFT code, with a search for lower electronic states (2 atoms): 5 s on 8 vCPUs (AMD EPYC).", "HSE06-D3(BJ) single point of a molecule in our DFT code, with a search for lower electronic states (2 atoms): 10 s on 8 vCPUs (AMD EPYC).", "ωB97M-V single point of a molecule in our DFT code, with a search for lower electronic states (2 atoms): 28 s on 8 vCPUs (AMD EPYC).", "rev-vdW-DF2 single point in our DFT code, with a search for lower electronic states (74 atoms): 66 s on 16 vCPUs (AMD EPYC).", "RPBE single point in our DFT code, with a search for lower electronic states (74 atoms): 155 s on 16 vCPUs (Intel Xeon).", "HSE06-D3(BJ) single point in our DFT code, with a search for lower electronic states (74 atoms): 19 s on one H100.", "ωB97M-V single point in our DFT code, with a search for lower electronic states (74 atoms): 55 s on one H100.", "rev-vdW-DF2 single points on 3 structures in our DFT code, with a search for lower electronic states (74 atoms): 159 s on 16 vCPUs (AMD EPYC).", "RPBE single points on 3 structures in our DFT code, with a search for lower electronic states (74 atoms): 179 s on 16 vCPUs (AMD EPYC).", "HSE06-D3(BJ) single points on 3 structures in our DFT code, with a search for lower electronic states (74 atoms): 59 s on one H100.", "ωB97M-V single points on 3 structures in our DFT code, with a search for lower electronic states (74 atoms): 163 s on one H100.", "r²SCAN+rVV10 force constants by finite differences in our DFT code, 4 runs (72 to 74 atoms): 554 to 1,657 s each on 16 vCPUs (AMD EPYC, Intel Xeon).", "r²SCAN+rVV10 force constants by finite differences in our DFT code (2 atoms): 28 s on 8 vCPUs (AMD EPYC)."]}